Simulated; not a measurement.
{"formula": "SrSn(SO4)2", "space_group": "P-3", "property": "phonon spectrum", "method": {"name": "harmonic phonons by finite displacements in r²SCAN", "program": "Our DFT code for the forces and phonopy 4.13 for the interpolation, with our own scripts for the force constants and sums", "known_error": "In our tests of r²SCAN, 11 of 136 crystals with a measured structure had an imaginary mode, and in 7 crystals whose lowest mode was at 20i to 73i cm⁻¹, VASP's lay within 9 cm⁻¹ of it."}, "notes": ["The force constants are from frozen waves at 4 distinct wavevectors, on a superlattice that is at least 10 Å across.", "The LO–TO splitting is from Born charges and ε∞ found by perturbation theory in our DFT code with r²SCAN.", "The optical frequencies at Γ are without the shift of the longitudinal modes.", "The zone's boundary is listed only where a wave doubles the cell.", "The dispersion's lines are in the reciprocal axes of the conventional cell, and run from Γ up to the wave that doubles the primitive cell. A point with * is interpolated, which is least sure for the lowest branches, and can make a real mode imaginary. At ζ = 0 the longitudinal modes have their shift for that direction.", "A negative frequency is an imaginary one.", "The values leave out spin–orbit coupling.", "The remaining notes are on the crystal's structure and ground state.", "The gap in r²SCAN is typically 20 to 30% too narrow, by our tests."], "caution": "Some of these results are doubtful; see the notes after them.", "structure": {"cell": {"a": 5.243, "c": 7.817}, "sites": [["Sr", "1a", 0, 0, 0], ["Sn", "1b", 0, 0, 0.5], ["S", "2d", "1/3", "2/3", 0.2033], ["O", "2d", "1/3", "2/3", 0.0151], ["O", "6g", 0.1398, 0.3615, 0.2661]], "relaxed_in": "r²SCAN", "starting_structure": "a calculated one from the Alexandria database"}, "values": {"has_imaginary_modes": true, "most_imaginary_frequency_cm-1": -83, "most_imaginary_at": "Γ", "highest_frequency_cm-1": 1208, "optical_frequencies_at_gamma_cm-1": [-83, -83, 68, 71, 71, 71, 107, 107, 107, 131, 131, 163, 163, 184, 198, 432, 432, 437, 437, 599, 599, 602, 604, 604, 617, 980, 992, 1031, 1031, 1063, 1063, 1141, 1185], "highest_longitudinal_frequency_at_gamma_cm-1": 1208, "frequencies_at_zone_boundary_cm-1": {"L": [-64, -42, 39, 44, 58, 82, 92, 98, 106, 115, 127, 141, 150, 152, 158, 170, 172, 179, 426, 432, 435, 444, 599, 600, 602, 605, 611, 616, 978, 984, 1036, 1063, 1083, 1130, 1143, 1180], "M": [-57, -50, 11, 57, 74, 80, 89, 96, 104, 124, 131, 133, 144, 151, 161, 172, 177, 179, 428, 428, 432, 447, 599, 603, 604, 605, 608, 616, 981, 983, 1035, 1064, 1066, 1145, 1154, 1180], "A": [-46, -46, 50, 50, 66, 70, 74, 74, 94, 105, 105, 128, 134, 134, 137, 137, 217, 239, 434, 434, 435, 435, 600, 600, 603, 603, 614, 617, 988, 991, 1033, 1033, 1061, 1061, 1185, 1208]}, "dispersion_cm-1": {"(ζ, 0, 0)": {"ζ = 0": [-83, -52, 0, 0, 0, 68, 71, 71, 96, 107, 107, 107, 131, 163, 163, 184, 198, 202, 432, 432, 437, 437, 599, 602, 604, 604, 604, 617, 980, 992, 1031, 1063, 1063, 1141, 1175, 1185], "ζ = 1/4*": [-64, -34, 18, 35, 67, 72, 79, 85, 108, 116, 124, 132, 137, 143, 152, 169, 180, 197, 430, 433, 434, 440, 594, 600, 602, 607, 609, 618, 981, 986, 1036, 1060, 1067, 1141, 1169, 1180], "ζ = 1/2": [-57, -50, 11, 57, 74, 80, 89, 96, 104, 124, 131, 133, 144, 151, 161, 172, 177, 179, 428, 428, 432, 447, 599, 603, 604, 605, 608, 616, 981, 983, 1035, 1064, 1066, 1145, 1154, 1180]}, "(ζ, ζ, 0)": {"ζ = 0": [-83, -52, 0, 0, 0, 68, 71, 71, 96, 107, 107, 107, 131, 163, 163, 184, 198, 202, 432, 432, 437, 437, 599, 602, 604, 604, 604, 617, 980, 992, 1031, 1063, 1063, 1141, 1175, 1185], "ζ = 1/3*": [-46, -45, -45, 37, 82, 82, 96, 96, 117, 117, 118, 149, 149, 154, 162, 162, 167, 188, 427, 431, 431, 446, 596, 604, 604, 604, 614, 614, 979, 979, 1063, 1063, 1063, 1148, 1148, 1164], "ζ = 1/2": [-57, -50, 11, 57, 74, 80, 89, 96, 104, 124, 131, 133, 144, 151, 161, 172, 177, 179, 428, 428, 432, 447, 599, 603, 604, 605, 608, 616, 981, 983, 1035, 1064, 1066, 1145, 1154, 1180]}, "(0, 0, ζ)": {"ζ = 0": [-83, -83, 0, 0, 0, 68, 71, 71, 71, 107, 107, 131, 131, 163, 163, 183, 198, 238, 432, 432, 437, 437, 599, 599, 604, 604, 615, 617, 987, 992, 1031, 1031, 1063, 1063, 1185, 1208], "ζ = 1/4*": [-66, -66, 30, 30, 52, 68, 68, 70, 72, 110, 110, 130, 130, 153, 153, 157, 211, 239, 432, 432, 436, 436, 599, 599, 603, 603, 615, 617, 988, 992, 1032, 1032, 1062, 1062, 1185, 1208], "ζ = 1/2": [-46, -46, 50, 50, 66, 70, 74, 74, 94, 105, 105, 128, 134, 134, 137, 137, 217, 239, 434, 434, 435, 435, 600, 600, 603, 603, 614, 617, 988, 991, 1033, 1033, 1061, 1061, 1185, 1208]}}, "density_of_states": {"bin_width_cm-1": 100, "percent_of_modes": [16, 27, 1, 0, 11, 5, 12, 0, 0, 6, 9, 8, 0], "percent_imaginary": 5.9}, "mean_frequency_cm-1": null, "zero_point_energy_meV_per_atom": null, "vibrational_entropy_J_per_K_mol_atoms": null, "isochoric_heat_capacity_J_per_K_mol_atoms": null}, "ground_state": {"method": "r²SCAN", "program": "our DFT code", "energy_above_hull_meV_per_atom": 105, "magnetic_order": "none"}, "notes_on_the_results": {"notes": ["There are imaginary modes at 4 of the 4 wavevectors that were calculated. The lowest calculated mode is 83i cm⁻¹ at Γ. It has 76% of its kinetic energy on O and 21% on Sr. O moves furthest. So the crystal would distort at 0 K, unless zero-point motion prevents it. Heat can make such a structure stable, which harmonic phonons can't show.", "The sums over the modes don't count as values, since they need every mode to be real. With every imaginary mode, which is 5.9% of all, taken as a real one of the same size, the sums over the zone give a mean frequency of 442 cm⁻¹, a zero-point energy of 82.2 meV per atom, and at 298 K an entropy of 25.1 and a heat capacity of 17.1 J/(K·mol of atoms). The lowest gap in the spectrum runs from 239 to 425 cm⁻¹."]}, "run_times": {"this_property": ["Our DFT code, r²SCAN single point, 15 runs (12 atoms, 72 k-points): 10 to 17 s each on 4 vCPUs (AMD EPYC), summing to 4.0 min.", "Our DFT code, r²SCAN single point, 45 runs (24 atoms, 36 k-points): 6 to 13 s each on 16 vCPUs, summing to 7.2 min.", "Our DFT code, r²SCAN DFPT permittivity and Born charges with their ground state (12 atoms, 48 k-points, further k-points of its own for the field's response): 10 s on 16 vCPUs (AMD EPYC).", "phonopy, phonon spectrum and thermal properties from given force constants (12 atoms): 4 s on 4 vCPUs (AMD EPYC).", "phonopy, phonon density of states from given force constants (12 atoms): 3 s on 4 vCPUs (AMD EPYC).", "phonopy, phonon dispersion from given force constants (12 atoms): 2 s on 4 vCPUs (AMD EPYC).", "Together these used 2.2 vCPU-hours."]}}